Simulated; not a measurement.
{"material": "Ru₂P on Cd₂SeTe(110)", "family": "metallic compounds on III–V and II–VI semiconductors", "design": {"semiconductor": "Cd2SeTe", "face": "(110)", "contact": "Ru2P"}, "name": "Ru₂P on Cd₂SeTe(110)", "semiconductor": "Cd2SeTe", "semiconductor_face": "(110)", "contact": "Ru2P", "contact_structure": "relaxed from COD 9009203", "contact_space_group": "Pnma", "spin": "none, so any magnetic order is left out", "terminating_element": null, "segregated_element": null, "method": "Periodic cells of alternating semiconductor and contact, each with two interfaces and its own orientation of the contact, which takes the strain. The learned potential PET-MAD chose each cell's endings and arrangement. Our DFT code then relaxed all but the semiconductor's middle in r²SCAN (PAW, 480 eV). A barrier joins r²SCAN's Fermi level to the bulk's HSE06 band edges through the electrostatic potential in that middle, with spin–orbit coupling in the valence edge. It and the interface energy are means of the cell's two interfaces. The interface energy is against the bulk semiconductor and the strained contact, whose strain energy is the learned potential's, at the chemical potentials given, which are in the middle of any range that is left free, and against the pure element for any added atoms. That with no reservoir has each cell at the potentials that favour it least, of those that the two crystals allow with the difference between the two mixed elements held as given. A relaxation has settled once its forces are under 0.12 eV/Å and the next step promises under 0.03 eV, or once they are under 0.35 eV/Å and two steps have gained under 0.03 eV.", "check_against_measurements": {"summary": "This method failed its comparison with measurements on such contacts. Against 47 published barriers of cleanly laid contacts on III–V crystals, nearly all pure metals and two on an antimony-covered face, it was 0.30 eV off (root mean square), and 0.19 eV too low on average. The difference between two contacts on one crystal was 0.22 eV off, which is worse than the 0.17 eV of predicting none, though the difference between two semiconductors under one metal did beat that. These compounds, the ordered alloys and interface energies are unchecked. So these values are this method's, and aren't known to be a real contact's.", "properties": {}}, "notes": ["every interface is clean and at 0 K; the search lets the outer 3 to 4 Å of each crystal mix, which for a reactive metal can take up most or all of the contact, as that may be only 11 Å thick", "the search is short and can miss the lowest arrangement, and the barriers have no image lowering or band bending", "the k-mesh is shifted to leave out the zone's centre, so states at a band's very edge aren't sampled; a negative barrier means that the Fermi level lies in the band, and its size is rough", "VASP supplied the band edges' small steps from the k-mesh to the true extrema, and the spin–orbit shift", "the two mixed elements' chemical potentials differ as the energies of formation of CdSe and CdTe do, or as nearly as the contact allows", "Cd₂SeTe is an ordered crystal, which stands for the alloy with equal parts", "a parent compound's calculated gap is 0.2 to 0.4 eV too narrow, so this crystal's is probably narrower than the real alloy's", "the comparison with measurements above has no II–VI crystal; in a separate one, electron barriers on ZnS, ZnTe and CdTe were nearly 0.4 eV too low"], "caution": "Some of these results are doubtful; see the notes after them.", "electron_barrier_eV": 0.14, "hole_barrier_eV": 0.96, "hse06_band_gap_eV": 1.1, "interface_energy_J_per_m2": 0.96, "interface_energy_with_no_reservoir_J_per_m2": 1.3, "values_are": "means over the cells", "cells_without_a_result": 0, "barrier_standard_error_eV": 0.1, "barrier_standard_error_is": "from the 0.14 eV by which such a contact's cells usually scatter", "chemical_potentials_against_the_elements_eV": {"Cd": -0.55, "Se": -0.95, "Te": -0.55, "Ru": -0.33, "P": -0.66}, "cells": [{"contact_face": "(001)", "contact_strains_percent": [0.6, -5.9], "area_angstrom2": 85.4, "formula": "Cd39P32Ru54Se18Te21", "electron_barrier_eV": 0.11, "hole_barrier_eV": 0.99, "interface_energy_J_per_m2": 0.99, "rough_electron_barriers_at_the_semiconductors_upper_and_lower_faces_from_the_field_in_its_middle_eV": [0.04, 0.17], "k_mesh": [4, 2, 1], "largest_force_eV_per_angstrom": 0.096, "relaxation_settled": true, "thickest_mixed_layer_angstrom": 0.0, "contact_atoms": 86, "contact_atoms_over_3.6_angstrom_from_the_semiconductors": 65, "structure_from_the_learned_potential": {"lattice_angstrom": [[4.501, 6.324, 0.0], [-9.002, 6.324, 0.0], [-0.171, -4.372, 43.21]], "species": ["Ru", "Ru", "Ru", "Ru", "Ru", "Ru", "Ru", "Ru", "P", "P", "P", "P", "Ru", "Ru", "Ru", "Ru", "Ru", "Ru", "P", "P", "P", "P", "Cd", "Te", "Te", "Cd", "Cd", "Te", "Se", "Cd", "Cd", "Cd", "Se", "Se", "Te", "Te", "Cd", "Te", "Cd", "Cd", "Se", "Cd", "Se", "Cd", "Se", "Cd", "Cd", "Te", "Cd", "Te", "Cd", "Te", "Se", "Cd", "Se", "Cd", "Se", "Cd", "Cd", "Te", "Cd", "Te", "Cd", "Te", "Se", "Cd", "Se", "Cd", "Se", "Cd", "Cd", "Te", "Cd", "Te", "Cd", "Te", "Se", "Cd", "Se", "Cd", "Se", "Cd", "Cd", "Cd", "Te", "Cd", "Te", "Te", "Se", "Se", "Cd", "Cd", "Se", "Cd", "Te", "Cd", "Cd", "Te", "Te", "Cd", "P", "P", "P", "Ru", "Ru", "P", "Ru", "Ru", "Ru", "Ru", "Ru", "Ru", "P", "P", "P", "P", "Ru", "Ru", "Ru", "Ru", "Ru", "Ru", "Ru", "Ru", "P", "P", "P", "P", "Ru", "Ru", "Ru", "Ru", "Ru", "Ru", "Ru", "Ru", "P", "P", "P", "P", "Ru", "Ru", "Ru", "Ru", "Ru", "Ru", "Ru", "Ru", "P", "P", "P", "P", "Ru", "Ru", "Ru", "Ru", "Ru", "Ru", "Ru", "Ru", "P", "P", "P", "P"], "cartesian_positions_angstrom": [[-4.33, 10.179, -18.391], [-6.524, 7.002, -18.369], [0.247, 6.961, -18.375], [-1.938, 3.767, -18.371], [0.275, 2.261, -17.796], [-1.985, 8.468, -17.546], [2.35, 5.454, -17.436], [-4.408, 5.547, -17.358], [2.333, 7.755, -17.067], [0.188, 4.587, -17.09], [-4.386, 7.886, -16.939], [-6.608, 4.768, -16.893], [-8.51, 6.06, -16.7], [-3.93, 2.835, -16.681], [-6.292, 9.152, -16.653], [-1.62, 5.839, -16.566], [-3.639, 9.758, -15.75], [-1.239, 3.11, -15.754], [-0.939, 7.802, -15.64], [0.848, 1.802, -15.652], [-5.528, 11.048, -15.518], [-3.323, 4.725, -15.446], [-0.429, 5.193, -14.036], [-2.616, 8.497, -13.696], [-2.206, 1.689, -13.61], [-4.317, 6.102, -13.473], [4.255, 6.018, -13.295], [-6.798, 7.533, -13.301], [0.048, 4.833, -11.434], [2.15, 3.158, -11.276], [-2.121, 3.221, -11.283], [-2.14, 9.794, -11.196], [-4.349, 4.778, -11.137], [-4.586, 10.919, -11.082], [-2.223, 7.941, -9.072], [-2.215, 1.59, -9.005], [0.023, 6.258, -9.079], [-6.808, 7.876, -8.96], [-4.532, 12.481, -8.908], [-4.495, 6.289, -8.924], [-4.487, 4.745, -6.739], [-2.217, 9.566, -6.76], [-4.498, 11.006, -6.696], [2.215, 3.274, -6.733], [-0.006, 4.783, -6.808], [-2.233, 3.275, -6.744], [-4.501, 6.213, -4.5], [-2.25, 7.905, -4.5], [-4.501, 12.537, -4.5], [-6.751, 7.905, -4.5], [0.0, 6.213, -4.5], [2.25, 7.905, -4.5], [-4.501, 4.744, -2.25], [-2.25, 9.598, -2.25], [-4.501, 11.068, -2.25], [2.25, 3.273, -2.25], [0.0, 4.744, -2.25], [-2.25, 3.273, -2.25], [-4.501, 6.213, 0.0], [-2.25, 7.905, 0.0], [-4.501, 12.537, 0.0], [-6.751, 7.905, 0.0], [0.0, 6.213, 0.0], [2.25, 7.905, 0.0], [-4.501, 4.744, 2.25], [-2.25, 9.598, 2.25], [-4.501, 11.068, 2.25], [2.25, 3.273, 2.25], [0.0, 4.744, 2.25], [-2.25, 3.273, 2.25], [-4.501, 6.213, 4.5], [-2.25, 7.905, 4.5], [-4.501, 12.537, 4.5], [-6.751, 7.905, 4.5], [0.0, 6.213, 4.5], [2.25, 7.905, 4.5], [-4.489, 4.751, 6.746], [-2.225, 9.566, 6.766], [-4.494, 11.029, 6.716], [2.228, 3.282, 6.725], [-0.032, 4.742, 6.767], [-2.267, 3.248, 6.759], [-4.439, 6.301, 8.92], [-4.518, 12.548, 8.902], [-6.758, 7.884, 8.95], [-0.051, 6.201, 9.015], [2.215, 7.855, 9.007], [-2.213, 8.003, 9.123], [-4.589, 11.128, 11.174], [-4.335, 4.836, 11.172], [2.24, 3.308, 11.155], [-2.176, 9.929, 11.201], [-0.067, 4.631, 11.233], [-2.327, 3.112, 11.301], [-6.661, 7.532, 13.095], [-4.196, 6.234, 13.462], [-4.466, 12.283, 13.613], [-2.749, 8.822, 13.761], [-2.076, 1.743, 13.797], [-0.042, 5.101, 13.822], [-3.329, 5.005, 15.518], [-1.065, 8.12, 15.578], [3.041, 5.156, 15.699], [0.896, 6.789, 15.738], [-6.226, 7.044, 15.724], [0.814, 2.147, 15.786], [-3.926, 10.166, 15.741], [-1.316, 3.522, 15.788], [-4.026, 3.126, 16.676], [-8.679, 6.379, 16.808], [-1.765, 6.226, 16.705], [-6.378, 9.505, 16.884], [-6.77, 5.04, 16.898], [-4.482, 8.167, 16.894], [0.078, 4.977, 17.113], [-2.207, 1.814, 17.142], [-4.444, 5.779, 17.449], [-2.162, 8.887, 17.491], [2.327, 5.76, 17.779], [0.09, 2.599, 17.868], [0.107, 7.334, 18.417], [-4.426, 10.546, 18.479], [-2.147, 4.142, 18.428], [-6.702, 7.323, 18.489], [0.036, 0.262, 19.112], [-4.404, 3.374, 18.998], [2.29, 3.41, 19.154], [-2.169, 6.549, 19.006], [-6.284, 4.698, 19.181], [-1.876, 1.576, 19.44], [-4.071, 7.872, 19.211], [0.39, 4.769, 19.436], [2.898, 5.358, 20.464], [-1.557, 8.48, 20.32], [0.632, 2.201, 20.479], [-3.794, 5.316, 20.324], [-3.443, 9.806, 20.504], [0.982, 6.705, 20.709], [-5.683, 6.641, 20.528], [-1.289, 3.549, 20.643], [-7.921, 5.838, 21.102], [-3.538, 2.742, 21.246], [-5.691, 9.022, 21.147], [-1.265, 5.921, 21.248], [-5.724, 4.305, 22.029], [-1.336, 1.184, 22.184], [-3.475, 7.456, 22.033], [0.975, 4.367, 22.173], [3.294, 5.076, 22.715], [-1.279, 8.28, 22.678], [1.014, 1.961, 22.71], [-3.52, 5.128, 22.689], [-3.795, 10.062, 22.823], [0.607, 6.96, 23.012], [-6.06, 6.905, 22.795], [-1.632, 3.799, 22.95], [-8.526, 6.34, 23.841], [-4.152, 3.177, 24.001], [-6.336, 9.409, 23.912], [-1.89, 6.362, 24.054], [-6.666, 4.965, 24.207], [-2.253, 1.864, 24.342], [-4.405, 8.125, 24.18], [-0.016, 5.017, 24.277]]}, "structure_relaxed_in_r2scan": {"lattice_angstrom": [[4.501, 6.324, 0.0], [-9.002, 6.324, 0.0], [-0.142, -4.433, 43.238]], "species": ["Ru", "Ru", "Ru", "Ru", "Ru", "Ru", "Ru", "Ru", "P", "P", "P", "P", "Ru", "Ru", "Ru", "Ru", "Ru", "Ru", "P", "P", "P", "P", "Cd", "Te", "Te", "Cd", "Cd", "Te", "Se", "Cd", "Cd", "Cd", "Se", "Se", "Te", "Te", "Cd", "Te", "Cd", "Cd", "Se", "Cd", "Se", "Cd", "Se", "Cd", "Cd", "Te", "Cd", "Te", "Cd", "Te", "Se", "Cd", "Se", "Cd", "Se", "Cd", "Cd", "Te", "Cd", "Te", "Cd", "Te", "Se", "Cd", "Se", "Cd", "Se", "Cd", "Cd", "Te", "Cd", "Te", "Cd", "Te", "Se", "Cd", "Se", "Cd", "Se", "Cd", "Cd", "Cd", "Te", "Cd", "Te", "Te", "Se", "Se", "Cd", "Cd", "Se", "Cd", "Te", "Cd", "Cd", "Te", "Te", "Cd", "P", "P", "P", "Ru", "Ru", "P", "Ru", "Ru", "Ru", "Ru", "Ru", "Ru", "P", "P", "P", "P", "Ru", "Ru", "Ru", "Ru", "Ru", "Ru", "Ru", "Ru", "P", "P", "P", "P", "Ru", "Ru", "Ru", "Ru", "Ru", "Ru", "Ru", "Ru", "P", "P", "P", "P", "Ru", "Ru", "Ru", "Ru", "Ru", "Ru", "Ru", "Ru", "P", "P", "P", "P", "Ru", "Ru", "Ru", "Ru", "Ru", "Ru", "Ru", "Ru", "P", "P", "P", "P"], "cartesian_positions_angstrom": [[-4.416, 10.28, -18.372], [-6.632, 7.1, -18.359], [0.116, 7.071, -18.535], [-2.108, 3.904, -18.526], [0.179, 2.381, -17.713], [-2.135, 8.565, -17.556], [2.261, 5.542, -17.4], [-4.427, 5.606, -17.344], [2.269, 7.83, -17.057], [0.116, 4.669, -17.087], [-4.46, 7.951, -16.885], [-6.648, 4.935, -16.809], [-8.582, 6.183, -16.63], [-4.005, 2.887, -16.728], [-6.361, 9.225, -16.633], [-1.672, 5.932, -16.63], [-3.687, 9.879, -15.716], [-1.428, 3.196, -15.691], [-1.009, 7.884, -15.694], [0.854, 1.892, -15.601], [-5.569, 11.099, -15.539], [-3.316, 4.733, -15.404], [-0.292, 5.229, -14.101], [-2.609, 8.538, -13.718], [-2.341, 1.618, -13.617], [-4.284, 6.08, -13.444], [4.267, 6.093, -13.272], [-6.771, 7.505, -13.212], [0.023, 4.802, -11.429], [2.148, 3.169, -11.244], [-2.129, 3.182, -11.317], [-2.155, 9.853, -11.199], [-4.332, 4.771, -11.105], [-4.602, 10.945, -11.067], [-2.212, 7.954, -9.089], [-2.225, 1.579, -9.005], [0.016, 6.227, -9.09], [-6.794, 7.874, -8.928], [-4.525, 12.489, -8.893], [-4.476, 6.288, -8.918], [-4.484, 4.746, -6.728], [-2.214, 9.57, -6.776], [-4.493, 11.007, -6.684], [2.216, 3.29, -6.733], [-0.01, 4.785, -6.798], [-2.237, 3.279, -6.758], [-4.501, 6.213, -4.5], [-2.25, 7.905, -4.5], [-4.501, 12.537, -4.5], [-6.751, 7.905, -4.5], [0.0, 6.213, -4.5], [2.25, 7.905, -4.5], [-4.501, 4.744, -2.25], [-2.25, 9.598, -2.25], [-4.501, 11.068, -2.25], [2.25, 3.273, -2.25], [0.0, 4.744, -2.25], [-2.25, 3.273, -2.25], [-4.501, 6.213, 0.0], [-2.25, 7.905, 0.0], [-4.501, 12.537, 0.0], [-6.751, 7.905, 0.0], [0.0, 6.213, 0.0], [2.25, 7.905, 0.0], [-4.501, 4.744, 2.25], [-2.25, 9.598, 2.25], [-4.501, 11.068, 2.25], [2.25, 3.273, 2.25], [0.0, 4.744, 2.25], [-2.25, 3.273, 2.25], [-4.501, 6.213, 4.5], [-2.25, 7.905, 4.5], [-4.501, 12.537, 4.5], [-6.751, 7.905, 4.5], [0.0, 6.213, 4.5], [2.25, 7.905, 4.5], [-4.472, 4.747, 6.736], [-2.206, 9.567, 6.779], [-4.473, 11.023, 6.705], [2.249, 3.28, 6.742], [-0.01, 4.739, 6.757], [-2.247, 3.258, 6.763], [-4.41, 6.272, 8.929], [-4.468, 12.524, 8.903], [-6.718, 7.88, 8.958], [-0.015, 6.187, 9.014], [2.259, 7.834, 8.98], [-2.183, 7.99, 9.124], [-4.55, 11.11, 11.16], [-4.281, 4.784, 11.141], [2.278, 3.283, 11.196], [-2.141, 9.917, 11.218], [-0.027, 4.613, 11.218], [-2.269, 3.068, 11.297], [-6.547, 7.47, 13.075], [-4.092, 6.194, 13.454], [-4.397, 12.271, 13.624], [-2.723, 8.858, 13.821], [-2.072, 1.707, 13.786], [-0.037, 5.049, 13.84], [-3.295, 4.966, 15.528], [-1.063, 8.104, 15.642], [2.991, 5.174, 15.765], [0.889, 6.79, 15.723], [-6.342, 7.087, 15.773], [0.777, 2.179, 15.816], [-3.962, 10.221, 15.786], [-1.372, 3.512, 15.758], [-4.025, 3.103, 16.767], [-8.734, 6.402, 16.862], [-1.777, 6.231, 16.768], [-6.392, 9.511, 16.927], [-6.806, 5.076, 16.907], [-4.516, 8.168, 16.878], [0.037, 4.988, 17.193], [-2.221, 1.813, 17.193], [-4.463, 5.803, 17.441], [-2.21, 8.889, 17.523], [2.244, 5.778, 17.827], [0.041, 2.669, 17.875], [0.018, 7.376, 18.626], [-4.524, 10.588, 18.554], [-2.24, 4.206, 18.628], [-6.785, 7.377, 18.527], [0.024, 0.266, 19.162], [-4.515, 3.435, 19.013], [2.258, 3.41, 19.193], [-2.271, 6.609, 19.006], [-6.366, 4.746, 19.169], [-1.844, 1.559, 19.477], [-4.147, 7.912, 19.199], [0.394, 4.748, 19.504], [2.822, 5.401, 20.559], [-1.688, 8.565, 20.376], [0.572, 2.237, 20.56], [-3.947, 5.406, 20.375], [-3.52, 9.858, 20.54], [0.952, 6.729, 20.736], [-5.79, 6.692, 20.546], [-1.306, 3.539, 20.715], [-7.96, 5.836, 21.155], [-3.576, 2.781, 21.177], [-5.697, 9.028, 21.175], [-1.333, 5.938, 21.161], [-5.752, 4.302, 22.097], [-1.355, 1.214, 22.341], [-3.509, 7.469, 22.104], [0.946, 4.361, 22.304], [3.275, 5.068, 22.761], [-1.374, 8.317, 22.71], [1.045, 1.931, 22.747], [-3.624, 5.194, 22.714], [-3.86, 10.09, 22.878], [0.474, 7.032, 22.954], [-6.105, 6.921, 22.836], [-1.78, 3.906, 22.927], [-8.539, 6.316, 23.896], [-4.203, 3.199, 24.06], [-6.319, 9.404, 23.967], [-1.931, 6.376, 24.15], [-6.682, 4.969, 24.266], [-2.344, 1.916, 24.362], [-4.427, 8.124, 24.268], [-0.097, 5.07, 24.297]]}}, {"contact_face": "(011)", "contact_strains_percent": [-2.7, -5.9], "area_angstrom2": 85.4, "formula": "Cd35P32Ru55Se18Te19", "electron_barrier_eV": 0.17, "hole_barrier_eV": 0.92, "interface_energy_J_per_m2": 0.92, "rough_electron_barriers_at_the_semiconductors_upper_and_lower_faces_from_the_field_in_its_middle_eV": [0.26, 0.08], "k_mesh": [4, 2, 1], "largest_force_eV_per_angstrom": 0.114, "relaxation_settled": true, "thickest_mixed_layer_angstrom": 0.0, "contact_atoms": 87, "contact_atoms_over_3.6_angstrom_from_the_semiconductors": 63, "structure_from_the_learned_potential": {"lattice_angstrom": [[4.501, 6.324, 0.0], [-9.002, 6.324, 0.0], [-2.686, 3.439, 41.189]], "species": ["Ru", "Ru", "Ru", "Ru", "Ru", "Ru", "Ru", "Ru", "P", "P", "Ru", "P", "P", "Ru", "Ru", "P", "P", "P", "P", "Ru", "Ru", "Ru", "Ru", "Se", "Cd", "Cd", "Cd", "Se", "Se", "Te", "Te", "Cd", "Te", "Cd", "Cd", "Se", "Cd", "Se", "Cd", "Se", "Cd", "Cd", "Te", "Cd", "Te", "Cd", "Te", "Se", "Cd", "Se", "Cd", "Se", "Cd", "Cd", "Te", "Cd", "Te", "Cd", "Te", "Se", "Cd", "Se", "Cd", "Se", "Cd", "Cd", "Te", "Cd", "Te", "Cd", "Te", "Se", "Cd", "Se", "Cd", "Se", "Cd", "Cd", "Cd", "Te", "Te", "Cd", "Te", "Cd", "Se", "Se", "Cd", "Cd", "Se", "Cd", "Te", "Te", "Cd", "Te", "Te", "Ru", "Ru", "Ru", "Ru", "Ru", "P", "P", "P", "P", "Ru", "P", "P", "P", "Ru", "P", "Ru", "Ru", "Ru", "Ru", "Ru", "Ru", "Ru", "Ru", "Ru", "Ru", "Ru", "Ru", "Ru", "P", "P", "P", "P", "P", "P", "P", "P", "Ru", "Ru", "Ru", "Ru", "Ru", "Ru", "Ru", "Ru", "Ru", "Ru", "Ru", "Ru", "Ru", "Ru", "Ru", "Ru", "P", "P", "P", "P", "P", "P", "P", "P", "Ru", "Ru", "Ru", "Ru"], "cartesian_positions_angstrom": [[-3.868, 9.861, -15.967], [-4.099, 5.306, -15.928], [0.49, 6.677, -15.783], [0.33, 2.153, -15.811], [-6.822, 6.049, -15.764], [2.154, 4.516, -15.704], [-2.297, 7.555, -15.562], [-2.079, 3.324, -15.316], [-4.33, 11.883, -14.78], [0.442, 8.729, -14.593], [-1.454, 9.941, -14.645], [-2.09, 5.556, -14.568], [-6.735, 8.878, -14.603], [2.876, 6.932, -14.505], [-4.93, 7.599, -14.517], [1.076, 5.441, -13.91], [-3.306, 9.01, -13.733], [-0.518, 2.465, -13.655], [-5.672, 5.659, -13.654], [-7.761, 7.153, -13.465], [-5.218, 10.246, -13.487], [-3.673, 4.41, -13.338], [-0.798, 4.535, -13.004], [-4.069, 11.681, -11.594], [-6.872, 9.267, -11.492], [-2.175, 9.768, -11.437], [-2.219, 2.98, -11.16], [-4.346, 4.557, -10.906], [0.034, 4.482, -10.673], [-2.307, 8.045, -9.168], [-6.728, 7.895, -9.03], [-4.444, 12.482, -8.997], [2.249, 7.731, -8.937], [-4.459, 6.302, -8.855], [-0.147, 6.324, -8.804], [-4.479, 4.712, -6.724], [-2.241, 9.567, -6.777], [-4.494, 11.033, -6.759], [2.239, 3.257, -6.769], [-0.026, 4.714, -6.686], [-2.241, 3.229, -6.778], [-4.501, 6.213, -4.5], [-2.25, 7.905, -4.5], [-4.501, 12.537, -4.5], [-6.751, 7.905, -4.5], [0.0, 6.213, -4.5], [2.25, 7.905, -4.5], [-4.501, 4.744, -2.25], [-2.25, 9.598, -2.25], [-4.501, 11.068, -2.25], [2.25, 3.273, -2.25], [0.0, 4.744, -2.25], [-2.25, 3.273, -2.25], [-4.501, 6.213, 0.0], [-2.25, 7.905, 0.0], [-4.501, 12.537, 0.0], [-6.751, 7.905, 0.0], [0.0, 6.213, 0.0], [2.25, 7.905, 0.0], [-4.501, 4.744, 2.25], [-2.25, 9.598, 2.25], [-4.501, 11.068, 2.25], [2.25, 3.273, 2.25], [0.0, 4.744, 2.25], [-2.25, 3.273, 2.25], [-4.501, 6.213, 4.5], [-2.25, 7.905, 4.5], [-4.501, 12.537, 4.5], [-6.751, 7.905, 4.5], [0.0, 6.213, 4.5], [2.25, 7.905, 4.5], [-4.519, 4.703, 6.734], [-2.275, 9.57, 6.766], [-4.51, 11.067, 6.725], [2.252, 3.263, 6.746], [0.006, 4.745, 6.752], [-2.247, 3.252, 6.772], [-8.983, 6.298, 8.897], [-0.017, 6.336, 8.911], [-2.35, 7.854, 9.002], [-6.691, 7.883, 8.985], [-4.515, 6.026, 9.065], [-2.228, 1.634, 9.089], [2.168, 3.517, 10.946], [-4.409, 11.017, 11.046], [-0.039, 4.962, 11.226], [-2.207, 9.447, 11.291], [-2.233, 3.378, 11.324], [-4.524, 4.651, 11.314], [3.853, 5.502, 13.425], [-6.791, 8.733, 13.55], [-1.293, 1.894, 13.701], [0.204, 5.996, 13.722], [-2.011, 7.955, 13.814], [-5.174, 5.62, 14.376], [0.401, 3.126, 15.335], [-5.641, 10.102, 15.447], [2.07, 6.569, 15.645], [-2.908, 6.125, 15.773], [-1.311, 9.742, 15.846], [0.599, 8.274, 15.965], [-1.254, 4.593, 16.038], [-3.524, 10.605, 16.068], [-5.59, 8.14, 16.471], [-6.467, 5.984, 16.793], [0.28, 1.481, 17.001], [2.105, 4.745, 17.019], [-2.181, 7.901, 17.078], [-1.806, 2.543, 16.925], [-4.412, 4.884, 17.077], [-0.387, 6.437, 17.166], [-4.73, 11.933, 17.564], [-4.214, 7.312, 18.04], [0.269, 3.887, 17.996], [0.184, 9.014, 18.104], [-2.781, 9.964, 18.215], [-2.349, 4.924, 18.235], [-6.801, 8.149, 18.414], [1.882, 6.787, 18.468], [2.542, 4.349, 19.426], [-1.819, 7.494, 19.394], [-0.275, 1.528, 19.442], [-4.884, 4.916, 19.428], [-4.64, 9.246, 19.458], [-0.069, 5.973, 19.474], [-6.851, 6.043, 19.289], [-2.287, 2.768, 19.274], [1.148, 2.979, 20.6], [-3.323, 6.199, 20.6], [3.094, 6.278, 20.631], [-1.146, 9.415, 20.57], [-5.285, 7.328, 20.658], [-0.866, 4.106, 20.545], [-3.998, 11.349, 20.418], [0.623, 7.969, 20.628], [-7.808, 7.277, 21.745], [-3.348, 4.136, 21.66], [1.227, 5.508, 21.673], [-3.194, 8.822, 21.512], [-6.143, 5.006, 21.878], [-1.581, 1.906, 22.009], [-5.88, 9.663, 21.909], [-1.469, 6.423, 22.012], [3.667, 5.793, 22.941], [-0.847, 8.957, 22.958], [0.646, 3.221, 23.003], [-4.061, 6.292, 23.142], [-3.565, 10.69, 22.915], [0.916, 7.47, 23.007], [-5.913, 7.62, 23.036], [-1.375, 4.31, 22.988], [2.171, 4.53, 24.225], [-2.377, 7.612, 24.098], [-0.041, 1.29, 24.152], [-4.758, 4.488, 24.351], [-4.283, 8.874, 24.104], [0.152, 5.635, 24.212], [-7.255, 6.173, 24.25], [-2.924, 3.069, 24.152]]}, "structure_relaxed_in_r2scan": {"lattice_angstrom": [[4.501, 6.324, 0.0], [-9.002, 6.324, 0.0], [-2.824, 3.702, 41.11]], "species": ["Ru", "Ru", "Ru", "Ru", "Ru", "Ru", "Ru", "Ru", "P", "P", "Ru", "P", "P", "Ru", "Ru", "P", "P", "P", "P", "Ru", "Ru", "Ru", "Ru", "Se", "Cd", "Cd", "Cd", "Se", "Se", "Te", "Te", "Cd", "Te", "Cd", "Cd", "Se", "Cd", "Se", "Cd", "Se", "Cd", "Cd", "Te", "Cd", "Te", "Cd", "Te", "Se", "Cd", "Se", "Cd", "Se", "Cd", "Cd", "Te", "Cd", "Te", "Cd", "Te", "Se", "Cd", "Se", "Cd", "Se", "Cd", "Cd", "Te", "Cd", "Te", "Cd", "Te", "Se", "Cd", "Se", "Cd", "Se", "Cd", "Cd", "Cd", "Te", "Te", "Cd", "Te", "Cd", "Se", "Se", "Cd", "Cd", "Se", "Cd", "Te", "Te", "Cd", "Te", "Te", "Ru", "Ru", "Ru", "Ru", "Ru", "P", "P", "P", "P", "Ru", "P", "P", "P", "Ru", "P", "Ru", "Ru", "Ru", "Ru", "Ru", "Ru", "Ru", "Ru", "Ru", "Ru", "Ru", "Ru", "Ru", "P", "P", "P", "P", "P", "P", "P", "P", "Ru", "Ru", "Ru", "Ru", "Ru", "Ru", "Ru", "Ru", "Ru", "Ru", "Ru", "Ru", "Ru", "Ru", "Ru", "Ru", "P", "P", "P", "P", "P", "P", "P", "P", "Ru", "Ru", "Ru", "Ru"], "cartesian_positions_angstrom": [[-3.803, 9.775, -15.948], [-3.985, 5.062, -16.159], [0.311, 6.403, -15.199], [0.465, 1.99, -15.746], [-6.846, 5.938, -15.736], [2.275, 4.303, -15.708], [-2.101, 7.509, -15.684], [-1.987, 3.233, -15.231], [-4.382, 11.696, -14.722], [0.563, 8.629, -14.464], [-1.33, 9.872, -14.722], [-1.938, 5.492, -14.657], [-6.549, 8.498, -14.632], [2.901, 6.851, -14.687], [-4.613, 7.285, -14.7], [1.601, 5.1, -13.681], [-3.177, 8.865, -13.836], [-0.439, 2.384, -13.664], [-5.833, 5.611, -13.664], [-7.864, 6.916, -13.374], [-5.25, 9.943, -13.462], [-3.684, 4.63, -13.482], [-0.542, 4.534, -13.118], [-4.236, 11.562, -11.519], [-6.879, 8.994, -11.453], [-2.288, 9.82, -11.292], [-2.243, 3.312, -11.26], [-4.451, 4.7, -10.987], [0.147, 4.457, -10.703], [-2.284, 7.999, -9.128], [-6.728, 7.82, -8.903], [-4.508, 12.493, -8.968], [2.248, 7.844, -9.098], [-4.432, 6.244, -8.809], [-0.07, 6.312, -8.856], [-4.469, 4.672, -6.686], [-2.255, 9.577, -6.776], [-4.515, 11.037, -6.742], [2.21, 3.295, -6.743], [-0.038, 4.738, -6.7], [-2.226, 3.189, -6.819], [-4.501, 6.213, -4.5], [-2.25, 7.905, -4.5], [-4.501, 12.537, -4.5], [-6.751, 7.905, -4.5], [0.0, 6.213, -4.5], [2.25, 7.905, -4.5], [-4.501, 4.744, -2.25], [-2.25, 9.598, -2.25], [-4.501, 11.068, -2.25], [2.25, 3.273, -2.25], [0.0, 4.744, -2.25], [-2.25, 3.273, -2.25], [-4.501, 6.213, 0.0], [-2.25, 7.905, 0.0], [-4.501, 12.537, 0.0], [-6.751, 7.905, 0.0], [0.0, 6.213, 0.0], [2.25, 7.905, 0.0], [-4.501, 4.744, 2.25], [-2.25, 9.598, 2.25], [-4.501, 11.068, 2.25], [2.25, 3.273, 2.25], [0.0, 4.744, 2.25], [-2.25, 3.273, 2.25], [-4.501, 6.213, 4.5], [-2.25, 7.905, 4.5], [-4.501, 12.537, 4.5], [-6.751, 7.905, 4.5], [0.0, 6.213, 4.5], [2.25, 7.905, 4.5], [-4.502, 4.704, 6.719], [-2.266, 9.595, 6.756], [-4.506, 11.066, 6.715], [2.259, 3.266, 6.748], [0.022, 4.75, 6.749], [-2.229, 3.26, 6.779], [-8.988, 6.258, 8.918], [0.026, 6.339, 8.907], [-2.315, 7.85, 8.963], [-6.705, 7.866, 8.969], [-4.502, 6.058, 9.031], [-2.196, 1.652, 9.101], [2.134, 3.458, 10.984], [-4.421, 10.945, 11.02], [-0.001, 5.006, 11.238], [-2.178, 9.439, 11.267], [-2.185, 3.438, 11.337], [-4.503, 4.658, 11.268], [3.926, 5.452, 13.414], [-6.828, 8.659, 13.568], [-1.166, 1.868, 13.6], [0.318, 6.033, 13.767], [-1.959, 7.922, 13.712], [-5.128, 5.575, 14.268], [0.435, 3.056, 15.44], [-5.634, 10.091, 15.432], [2.215, 6.666, 15.684], [-2.877, 6.097, 15.697], [-1.314, 9.707, 15.719], [0.73, 8.371, 15.924], [-1.241, 4.575, 15.988], [-3.478, 10.605, 15.946], [-5.552, 8.044, 16.323], [-6.363, 5.908, 16.801], [0.09, 1.39, 16.958], [2.114, 4.766, 16.95], [-2.205, 7.914, 16.936], [-1.803, 2.633, 17.086], [-4.375, 4.849, 16.963], [-0.416, 6.522, 17.047], [-4.704, 11.863, 17.493], [-4.218, 7.36, 17.975], [0.269, 4.096, 18.019], [0.131, 9.057, 18.022], [-2.782, 9.913, 18.095], [-2.433, 5.037, 18.271], [-6.914, 8.236, 18.167], [1.865, 6.653, 18.407], [2.586, 4.292, 19.408], [-1.857, 7.537, 19.308], [-0.402, 1.687, 19.357], [-5.041, 5.014, 19.298], [-4.595, 9.255, 19.356], [-0.149, 6.041, 19.4], [-6.953, 6.202, 19.199], [-2.393, 2.911, 19.357], [1.122, 3.026, 20.566], [-3.434, 6.265, 20.46], [3.225, 6.292, 20.566], [-1.172, 9.478, 20.443], [-5.388, 7.425, 20.521], [-0.85, 4.19, 20.547], [-3.964, 11.311, 20.321], [0.538, 8.007, 20.511], [-7.834, 7.295, 21.64], [-3.458, 4.188, 21.485], [1.318, 5.642, 21.61], [-3.21, 8.86, 21.401], [-6.174, 5.01, 21.831], [-1.678, 1.906, 21.908], [-5.897, 9.736, 21.946], [-1.625, 6.485, 21.949], [3.698, 5.909, 22.976], [-0.85, 8.919, 22.809], [0.496, 3.285, 22.88], [-4.182, 6.232, 23.199], [-3.652, 10.716, 22.788], [0.901, 7.547, 22.968], [-5.922, 7.656, 22.928], [-1.484, 4.384, 22.923], [2.122, 4.563, 24.025], [-2.395, 7.607, 24.013], [-0.01, 1.418, 24.122], [-5.293, 4.415, 24.261], [-4.235, 8.912, 24.031], [0.13, 5.699, 24.098], [-7.156, 6.055, 24.233], [-3.138, 3.351, 24.085]]}}], "notes_on_the_results": {"notes": ["at electron barriers under 0.14 eV the Fermi level is inside r²SCAN's own conduction band, whose electrons may hold the barrier up", "the search could add or remove atoms at the chemical potentials given, as if from a reservoir, and the interface energy includes what that gained; had the two crystals been their only source, with pure elements left over or the alloy's proportions shifted, the same cells would give 1.30 J/m², or less if those elements reacted in turn"]}, "run_times": ["structure search with the learned potential PET-MAD, 2 runs (159 to 164 atoms): 1,321 to 1,442 s each on 16 vCPUs (AMD EPYC).", "r²SCAN relaxation in our DFT code, 2 runs (159 to 164 atoms): 877 to 1,490 s each on 16 vCPUs (AMD EPYC, Intel Xeon).", "r²SCAN single point in our DFT code (164 atoms): 231 s on 60 vCPUs (AMD EPYC).", "r²SCAN single point in our DFT code (159 atoms): 437 s on 16 vCPUs (AMD EPYC)."]}